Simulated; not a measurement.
{"formula": "Bi2Ge2Te5", "space_group": "P-3m1", "property": "relaxed structure and formation energy", "method": {"name": "r²SCAN+rVV10", "program": "dft", "known_error": "On layered crystals in our tests, it missed measured formation enthalpies by 0.08 eV per atom and volumes by 1.9% on average. Its competing phases and elements may have used any of our builds. Put on one zero, their energies agreed within 0.13 meV per atom in nine of ten, but about one magnetic run in fifty ended in another state."}, "notes": ["The hull is built from a list of measured and predicted phases of these elements, in the same method. Most of those were relaxed by a learned potential and then loosely by DFT, which in a few left the potential's cell as it was.", "Without spin–orbit coupling, which lowers free atoms of Tl, Pb, Bi and Po, the cohesive energy is too high.", "A label such as Te1 counts that element's sites, in the structure's order.", "The formation energy is relative to rhombohedral Bi, diamond Ge and trigonal Te.", "The relaxed crystal is itself among the listed phases, one from the Materials Project.", "Without spin–orbit coupling, the gap in r²SCAN+rVV10 of a compound of Pb, Bi or Po can be far wider than the real one, as it is in PbTe and Bi₂Te₃.", "With spin–orbit coupling a gap in r²SCAN+rVV10 is usually too narrow, so it needn't be nearer the real one than the gap without."], "values": {"formation_energy_eV_per_atom": -0.155, "energy_above_hull_meV_per_atom": 35, "cohesive_energy_eV_per_atom": 3.01, "band_gap_eV": 0.74, "gap_is_direct": false, "least_direct_gap_eV": 0.76, "density_g_per_cm3": 7.14, "volume_Å3_per_atom": 31.05, "magnetic_order": "none", "formation_energy_with_spin_orbit_eV_per_atom": -0.109, "band_gap_with_spin_orbit_eV": 0.0, "states_at_fermi_level_with_spin_orbit_per_eV_per_atom": null, "dimensions_of_bonding": 2, "is_polar": false, "nearest_neighbours_Å": {"Ge–Te": 2.98, "Bi–Te": 3.04}, "neighbours": {"Bi": "6 Te (3 at 3.04 and 3 at 3.26 Å) [BiTe₆ octahedron, angles 83 to 94°]", "Ge": "6 Te (3 at 2.98 and 3 at 3.00 Å) [GeTe₆ octahedron]", "Te1": "6 Ge at 3.00 Å", "Te2": "3 Bi at 3.04 Å", "Te3": "3 Ge at 2.98 Å and 3 Bi at 3.26 Å"}, "lowest_mixture_of_other_formulas": [{"formula": "BiGeTe3", "space_group": "P-31m", "share_of_atoms": 0.741, "formation_energy_eV_per_atom": -0.189, "structure_is_by_analogy": true}, {"formula": "Bi2Te3", "space_group": "R-3m", "share_of_atoms": 0.185, "formation_energy_eV_per_atom": -0.268, "structure_is_from": "the Materials Project"}, {"formula": "Ge", "share_of_atoms": 0.074}], "energy_above_that_mixture_meV_per_atom": 35}, "measured": ["Measured: density 7.244 g/cm³ (trigonal, from X-ray cell).", "Measured: density 7.28 g/cm³ (trigonal, 87 K, from X-ray cell).", "Measured: formation enthalpy -210 kJ/mol (powder, 298 K, EMF of concentration cells)."], "structure": {"cell": {"a": 4.303, "c": 17.429}, "sites": [["Bi", "2c", 0, 0, 0.3124], ["Ge", "2d", "1/3", "2/3", 0.0966], ["Te", "1a", 0, 0, 0], ["Te", "2d", "1/3", "2/3", 0.4133], ["Te", "2d", "1/3", "2/3", 0.8087]], "relaxed_in": "r²SCAN+rVV10", "before_relaxation": {"source": "a calculated one from the Materials Project", "space_group": "P-3m1", "cell": {"a": 4.359, "c": 17.409}, "sites": [["Bi", "2c", 0, 0, 0.3183], ["Ge", "2d", "1/3", "2/3", 0.1007], ["Te", "1a", 0, 0, 0], ["Te", "2d", "1/3", "2/3", 0.4197], ["Te", "2d", "1/3", "2/3", 0.803]]}}, "notes_on_the_results": {"notes": ["DFT reaches this structure both by itself and after a learned potential has taken the relaxation's first steps. No distortion of lower symmetry was looked for, except any that an order of spins or orbitals brings, so the crystal may be unstable against one.", "The values with spin–orbit coupling rest on a further run, with no atom moved. All the others leave it out. In our tests on four compounds of Pb, formation energies lay 0.12 eV per atom below measured enthalpies on average without the coupling, and 0.03 below with it. Its states at the Fermi level have no value with spin–orbit coupling, since the mesh of k-points doesn't resolve so few.", "Through its 6 Te, Bi shares edges with 6 Bi and 3 Ge, and corners with 3 Ge. Through its 6 Te, Ge shares edges with 3 Bi and 9 Ge, and corners with 3 Bi and 3 Ge (Ge–Te–Ge 180°).", "The strongest bonds, judged by their lengths, form layers, and the shortest contact between those is Te–Te at 3.91 Å.", "Another structure of this formula, one from the Materials Project in space group R3m, lies 13 meV per atom above the crystal.", "No moments survive from a start with parallel spins.", "The band gap is indirect, from Γ to a point near k = (0.05, 0.05, 0). At their nearest, the two edges' k-points lie 0.15 Å⁻¹ apart. The least direct gap lies at Γ. Here k is in the reciprocal axes of the conventional cell.", "With spin–orbit coupling any gap is at most 0.03 eV."]}, "run_times": {"relaxation_and_ground_state": ["The learned potential PET-MAD, first guess at the structure, which DFT may not use (9 atoms): 12 s on 4 vCPUs (Intel Xeon).", "r²SCAN+rVV10 single point, 3 runs (9 atoms): from 7 s (36 k-points, spin-polarised) to 7 s (72 k-points) on 4 vCPUs (AMD EPYC 9R45), summing to 21 s.", "r²SCAN+rVV10 relaxation, 4 runs (9 atoms): from 14 s (36 k-points, 4 steps) to 42 s (225 k-points, 5 steps) on 4 vCPUs, summing to 89 s.", "r²SCAN+rVV10 single point with band energies, 3 runs (9 atoms, 98 k-points): from 8 s (bands at 23 k-points) to 41 s (bands at 79 k-points) on 4 vCPUs, summing to 67 s.", "r²SCAN+rVV10+SOC single point with band energies (9 atoms, 72 k-points, bands at 10 k-points): 22 s on 4 vCPUs (AMD EPYC 9R45).", "r²SCAN+rVV10+SOC single point with density of states (9 atoms, 98 k-points, 784-point k-mesh for the density of states): 8 s on one H100 GPU.", "Together these used 14 vCPU-minutes and 8 s of an H100."]}}